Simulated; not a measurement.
{"formula": "BiSb11", "space_group": "Cm", "property": "electric field gradients and quadrupole couplings", "method": {"name": "r²SCAN+rVV10", "program": "dft", "known_error": "In our tests on 74 crystals, 83 quadrupole couplings of various elements lay typically 10% from the measured ones, and within 25% four times in five, though small ones can be far off."}, "notes": ["The gradients are for atoms at rest. Vzz is the tensor's principal value of largest size. A coupling is the size of eQVzz/h, for the isotope's tabulated quadrupole moment Q (Stone, IAEA, INDC(NDS)-0833, 2021, and for Bi arXiv:2503.19488). A site's number counts its element's sites in the structure's order. The gradients are calculated with harder PAW data than usual, which can change the gradients at elements other than Bi by about a tenth.", "Spin–orbit coupling is left out, which can move the gradients at and beside Bi and Sb. In our tests it moved some heavy elements' by next to nothing, and Bi's in Bi₂Se₃ by over half."], "structure": {"cell": {"a": 7.526, "b": 13.021, "c": 8.026, "beta": 108.23}, "sites": [["Bi", "2a", 0, 0, 0], ["Sb", "2a", 0.2347, 0, 0.6994], ["Sb", "2a", 0.5009, 0, 0.5009], ["Sb", "2a", 0.7282, 0, 0.2048], ["Sb", "4b", 0.0011, 0.3333, 0.0056], ["Sb", "4b", 0.2316, 0.3326, 0.6983], ["Sb", "4b", 0.238, 0.1699, 0.2054], ["Sb", "4b", 0.4994, 0.3343, 0.5012]], "relaxed_in": "r²SCAN+rVV10", "starting_structure": "a guess, made by putting other elements into another crystal's structure, and relaxing or resizing it with learned potentials"}, "values": {"sites": {"Bi": {"Vzz_1e21_V_per_m2": -5.89, "asymmetry": 0.12, "Vzz_axis": "at 57° to its shortest bond (to Sb)", "isotope": "209Bi", "quadrupole_coupling_size_MHz": 60.1, "highest_NQR_line_MHz": 10.0}, "Sb1": {"Vzz_1e21_V_per_m2": -6.61, "asymmetry": 0.15, "isotope": "121Sb", "quadrupole_coupling_size_MHz": 86.8, "highest_NQR_line_MHz": 25.9}, "Sb2": {"Vzz_1e21_V_per_m2": -6.47, "asymmetry": 0.33, "isotope": "121Sb", "quadrupole_coupling_size_MHz": 85.0, "highest_NQR_line_MHz": 25.0}, "Sb3": {"Vzz_1e21_V_per_m2": -6.18, "asymmetry": 0.51, "isotope": "121Sb", "quadrupole_coupling_size_MHz": 81.1, "highest_NQR_line_MHz": 23.2}, "Sb4": {"Vzz_1e21_V_per_m2": -6.32, "asymmetry": 0.02, "isotope": "121Sb", "quadrupole_coupling_size_MHz": 83.0, "highest_NQR_line_MHz": 24.9}, "Sb5": {"Vzz_1e21_V_per_m2": -7.31, "asymmetry": 0.14, "isotope": "121Sb", "quadrupole_coupling_size_MHz": 96.0, "highest_NQR_line_MHz": 28.7}, "Sb6": {"Vzz_1e21_V_per_m2": -6.28, "asymmetry": 0.55, "isotope": "121Sb", "quadrupole_coupling_size_MHz": 82.5, "highest_NQR_line_MHz": 23.5}, "Sb7": {"Vzz_1e21_V_per_m2": -6.33, "asymmetry": 0.2, "isotope": "121Sb", "quadrupole_coupling_size_MHz": 83.1, "highest_NQR_line_MHz": 24.7}}}, "ground_state": {"method": "r²SCAN+rVV10", "program": "dft", "energy_above_hull_meV_per_atom": 5, "magnetic_order": "none"}, "notes_on_the_results": {"notes": ["By Löwdin's projections, Bi's p orbital along the axis of Vzz holds 1.04 electrons, and the two across it 1.00 each on average. These counts move charge from anions to cations, so they compare only between sites with like neighbours, and to about 0.03 electron. In our tests an imbalance of under 0.2 electron followed the gradient poorly.", "At Sb1, Sb2, Sb3, Sb4, Sb5, Sb6 and Sb7, a coarser mesh of k-points may change the gradient by up to a quarter, or by 0.04 × 10²¹ V/m² where it is small."]}, "run_times": {"this_property": ["r²SCAN+rVV10 single point with electric field gradients, 2 runs (12 atoms, 800 eV cutoff): 88 s (294 k-points) and 2.4 min (567 k-points) on 16 vCPUs (AMD EPYC).", "r²SCAN+rVV10 single point (12 atoms, 294 k-points): 51 s on 16 vCPUs (AMD EPYC).", "Together these used 76 vCPU-minutes."]}}